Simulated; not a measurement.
{"formula": "Pt3In2Sn2", "space_group": "C2/m", "property": "optical response and colour of a metal", "method": {"name": "r²SCAN", "program": "dft", "known_error": "In our tests on 21 metals, its reflectance near 633 nm missed the measured one by 4 percentage points in the median, but by 19 to 28 in copper, TiN and AuAl₂, and in an earlier test by 38 in VN."}, "notes": ["The spectrum is that of independent particles, without local fields or spin–orbit coupling. The free electrons' damping isn't calculated, but taken as 0.1 eV. The transitions between bands are smeared by 0.1 eV, and their lifetimes, which would smooth peaks and dips, are left out.", "A reflectance is a flat surface's at normal incidence, and the colour is that of its mirror reflection in daylight. They and ε are means over polarisations. The film is free-standing and has that mean ε, and the sunlight is AM1.5G. The sphere is far smaller than the wavelength, and a value for a range is a mean over photon energy.", "The lowest plasmon is taken as the first energy at which ε₁ rises through zero with an ε₂ under 2, or under 5 if that zero is sharp. The strongest peak of energy loss can lie far higher. Over 8 eV ε₁ often grazes zero, so the plasmon can be many eV wide, and another zero could have counted. Its energy hasn't been tested against measurement."], "structure": {"cell": {"a": 12.729, "b": 4.233, "c": 5.545, "beta": 103.42}, "sites": [["Pt", "2a", 0, 0, 0], ["Pt", "4i", 0.2046, 0, 0.3301], ["In", "4i", 0.1796, 0, 0.8155], ["Sn", "4i", 0.4333, 0, 0.6821]], "relaxed_in": "r²SCAN", "starting_structure": "a calculated one from the Alexandria database"}, "values": {"unscreened_plasma_energy_of_free_electrons_eV": 5.32, "least_unscreened_plasma_energy_over_polarisations_eV": 4.09, "polarisation_of_plasmon_and_onset": "in the direction in which the crystal conducts best", "lowest_plasmon_eV": 13.01, "interband_onset_eV": null, "reflectance_percent": {"450 nm": 50, "550 nm": 51, "633 nm": 58, "650 nm": 59}, "permittivity_at_633_nm": {"ε1": -4.8, "ε2": 16}, "interband_ε2": {"0.5 eV": 52, "0.75 eV": 37, "1 eV": 31, "1.25 eV": 26, "1.5 eV": 21, "2 eV": 15, "3 eV": 13, "5 eV": 8.8}, "plasmonic_quality_−ε1/ε2_at_633_nm": 0.29, "colour_CIELAB": {"L*": 78, "a*": 3, "b*": 2, "C*": 4}, "sunlight_absorbed_by_an_opaque_piece_percent": 39, "daylight_through_a_10_nm_film_percent": 29, "width_of_hyperbolic_range_eV": 0.0, "absorption_of_a_small_sphere_in_water_um2_per_um3": {"400 to 700 nm": 17, "700 to 1350 nm": 5.3}, "mean_interband_ε2_from_800_to_2500_nm": 32}, "ground_state": {"method": "r²SCAN", "program": "dft", "energy_above_hull_meV_per_atom": 91, "magnetic_order": "none"}, "notes_on_the_results": {"notes": ["The free electrons' plasma energy is 5.32 eV (6.3 along b, 5.4 at 11° from c and 4.1 at 24° from a). The plasmon is given for light polarised in the direction in which the crystal conducts best. That polarisation's ε₁ first rises through zero at 4.67 eV, but with an ε₂ of 7.7 that is too damped to count as a plasmon. The lowest zero that is sharp, or has little loss, is the plasmon at 13.01 eV.", "For light polarised in the direction in which the crystal conducts best, the ε₂ of the transitions between bands is already over 1 at 0.3 eV, the lowest energy that is looked at, so no onset is given. A clear window, in which it stays under 1 just above the plasmon, is looked for only where the plasmon lies under 5 eV.", "At 633 nm, by axis, ε is −8.7 + 16i along b, −7.5 + 16i at 21° from c and 1.8 + 17i at 35° from a. Depending on the polarisation, the reflectance runs from 49 to 63%, a contrast of 14 points.", "The absorption of a small sphere of it in water has no strong, clear peak between 0.5 and 5 eV, but rises to 59 μm² per μm³ by 5 eV. The sphere's plasmon needs ε₁ near −3.5 and a small ε₂.", "From 1.26 eV to 3.54 eV, ε₁ is negative for one polarisation and positive for another, and that is the widest of several such stretches. But to count as hyperbolic it has to be larger in size than ε₂ in both, and no such range is 0.05 eV wide. Within that stretch it comes nearest at 2.28 eV, where ε is −3.9 + 12i along b and 3.8 + 15i at 32° from a."]}, "run_times": {"this_property": ["r²SCAN single point with independent-particle optics (7 atoms, 420 k-points, 210-point k-mesh for the optics, 113 bands, k·p interpolation between the k-points): 1.7 min on 4 vCPUs (AMD EPYC)."]}}